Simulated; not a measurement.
{"step": "SiHI2* → SiHI* + I*", "face": "IrSi(011)", "about": "Part of a network of reactions for the thermal atomic layer deposition of IrSi on itself. The slab was cut from the crystal at rev-vdW-DF2's lattice (a = 5.556, b = 3.295, c = 6.265 Å), and is 7.4 Å thick, with its lowest 50% of atoms held and Si outermost. In rev-vdW-DF2 it had the lowest surface energy, by only 1 to 3%, of 38 endings of 9 low-index faces that aren't polar, each in its smallest cell, at chemical potentials midway between those of the film's equilibria with its two neighbouring solids. In rev-vdW-DF2's tests of this slab with Cl, CO and an adatom, a finer k-mesh than the energies' moved an energy of adsorption by up to 0.03 eV (1.6%), and more held layers by 0.07 eV (4.1%), where the percentages are of those energies' mean size.", "method": "Plane-wave PAW DFT in our DFT code. rev-vdW-DF2 made the structures and vibrations, from starts that learned potentials proposed, and r²SCAN+rVV10, optB88-vdW and RPBE are single points on those structures. optB88-vdW is close kin to rev-vdW-DF2, so their agreement shows little, and RPBE has no dispersion, so it binds large fragments too weakly. A star marks what is adsorbed. Each fragment is alone in its cell on a clean face, where a film that grows is crowded and rough. Energies are electronic, with no zero-point energy unless they say so. The slab is Ir48Si48, with its lowest 48 atoms held, in a cell of 1.57 nm² by 22.5 Å, with a dipole correction. Its k-mesh is 2×2 shifted for structures and 2×2 shifted for energies, which are extrapolated from a Gaussian smearing of 0.2 eV. Each energy had a search for lower electronic states. rev-vdW-DF2's also tested for a magnet, and the other methods have spin only where it found one. Wavenumbers are with the slab held still, so by the reduced mass the stretch of a bond to one of its atoms is too low, by up to about half where that atom is much the lighter. Reactants and products are each at their lowest found, and apart, from runs that aren't among those timed here. Atoms count as bonded within 1.22 times the sum of their covalent radii plus 0.1 Å, and hollows of different stacking aren't told apart.", "search": "The learned potential PET-MAD began 18 scans and 40 guesses with the bonds half made, and refined the lowest, which it also tried at 24 other places. Another learned potential climbed from 32 copies of the lowest tops. DFT tried 2 of the lowest paths, and a lower one may exist. Moves between sites and conformers are taken to be faster than the step. One calculator jumped between all these structures, which is the likely cause of any warning on its trajectory's energy.", "known_errors": ["Against 15 barriers of small molecules on Ru, Rh, Ir and NiAl, derived from measurements (three are those of functionals that match molecular beams, one of them RPBE), the mean absolute error was 0.41 eV (46% of the mean size) in rev-vdW-DF2, 0.50 (55%) in r²SCAN+rVV10, 0.35 (39%) in optB88-vdW and 0.16 (18%) in RPBE. On average rev-vdW-DF2 put the 7 from the gas 0.56 eV (77%) too low, the 5 splittings on the surface 0.29 eV (31%) too low and the 3 recombinations 0.28 eV (22%) too high. In rev-vdW-DF2, 29 differences between them of over 0.2 eV (0.87 on average) were 58% off, and 86% had the right sign. So rev-vdW-DF2 missed our pass mark (0.2 eV and 25%, with differences under 50% off and 85% right in sign). RPBE met it. Trends between faces are barely tested. No measured case had a halogen, a precursor or a large ligand, or was on Mo or a silicide.", "A random 162 steps were searched again on PET-MAD alone, about three times as hard and from another seed. In rev-vdW-DF2 its top was over 0.1 eV lower (about 14% of a typical barrier) in 24, and that much higher in 11. Only 10 of the lower ones were converged saddles that lead to the products, and those were at most 0.5 eV lower.", "As a test of the program alone, VASP made r²SCAN+rVV10 single points on the same structures for 1099 steps of smaller fragments without spin. Its barriers differed from our DFT code's by a mean 0.004 eV (0.6% of their mean size), and by at most 0.03."], "outcome": "The top is a saddle that was converged on DFT's forces, with a negative curvature along its mode. DFT relaxations from its two sides gave the structures before and after it. Those could stop at 0.05 eV/Å, so either may be a shelf and no true minimum.", "top_above_the_reactants_eV": {"rev-vdW-DF2": 0.07, "r²SCAN+rVV10": 0.08, "optB88-vdW": 0.04, "RPBE": 0.1, "range": "0.06 eV, of values near zero (0.04 eV without RPBE)"}, "reaction_energy_eV": {"rev-vdW-DF2": -0.45, "r²SCAN+rVV10": -0.51, "optB88-vdW": -0.48, "RPBE": -0.53, "range": "0.08 eV, 16% of their mean size (0.06 eV without RPBE)", "signs": "agree"}, "rates": {"about": "By transition-state theory, at kT/h over the highest in free energy of the top and the two sides, with no tunnelling, diffusion or count of equivalent paths. Where two fragments meet, a constant is per site, and is to be multiplied by both coverages. The adsorbate's atoms vibrate harmonically on a rigid slab, with imaginary modes and those under 50 cm⁻¹ raised to that, which understates the entropy of what is loosely bound.", "°C": [200, 300, 400], "forward": {"rev-vdW-DF2_zero_point_change_to_the_top_eV": -0.01, "rev-vdW-DF2_prefactor_over_the_top_at_300_°C_per_s": "4.4e+12", "log10_rate_constant_per_s": {"rev-vdW-DF2": [12.0, 12.1, 12.2], "r²SCAN+rVV10": [11.9, 12.0, 12.1], "optB88-vdW": [12.3, 12.4, 12.5], "RPBE": [11.6, 11.9, 12.0], "range": [0.7, 0.5, 0.5], "range_without_RPBE": [0.4, 0.4, 0.4]}}, "backward": {"rev-vdW-DF2_zero_point_change_to_the_top_eV": -0.04, "rev-vdW-DF2_prefactor_over_the_top_at_300_°C_per_s": "3.5e+12", "log10_rate_constant_per_s": {"rev-vdW-DF2": [7.4, 8.3, 9.0], "r²SCAN+rVV10": [6.6, 7.7, 8.4], "optB88-vdW": [7.3, 8.3, 8.9], "RPBE": [6.2, 7.3, 8.1], "range": [1.2, 1.0, 0.9], "range_without_RPBE": [0.8, 0.6, 0.6]}}}, "in_rev-vdW-DF2": {"apart": {"SiHI2*": "Si to 2 Ir; H to 1 Ir; I to 1 Si", "I*": "I to 1 Si", "SiHI*": "Si to 2 Ir; I to 1 Si"}, "along_the_path": {"before": {"eV_against_the_top_on_the_structures_mesh": -0.06, "parting_I1–Si2_Å": 2.65, "bonded": "I to 1 Si; Si to 2 Ir; H to 1 Ir"}, "top": {"eV_against_the_top_on_the_structures_mesh": 0.0, "parting_I1–Si2_Å": 2.78, "bonded": "I to 1 Si; Si to 2 Ir"}, "after": {"eV_against_the_top_on_the_structures_mesh": -0.35, "parting_I1–Si2_Å": 3.77, "bonded": "I to 1 Si; Si to 2 Ir; I to 1 Ir"}}, "at_the_top": {"bonds_to_the_slab_Å": {"I1–Si(s)": [2.67], "Si2–Ir(s)": [2.3, 2.55]}, "own_bonds_Å": {"I1–Si2": 2.78, "Si2–H3": 1.53, "Si2–I4": 2.49}, "bader_charge_e": 0.29, "bader_charges_e": {"I1": -0.36, "Si2": 1.66, "H3": -0.56, "I4": -0.45}, "work_function_eV": {"clean": 4.95, "with_it": 4.82}, "d_band_centre_of_the_bonded_atoms_when_clean_eV": -2.1, "largest_move_of_a_slab_atom_Å": 0.14, "wavenumbers_cm-1": "62i 27 30 48 82 104 160 241 342 430 624 1928", "structure_Å": "I1 0.00 0.00 2.75; Si2 2.35 0.56 1.36; H3 2.89 -0.82 1.74; I4 3.53 2.17 2.84; Si(s) -0.44 0.03 0.11; Ir(s) 1.56 1.21 -0.70; Ir(s) 3.60 -0.70 -0.46"}}, "run_times": ["a search for a fragment's poses with the learned potential PET-MAD (100 atoms): 560 s on 16 vCPUs (Intel Xeon).", "a search for a step's saddles with the learned potential PET-MAD (100 atoms): 1,165 s on 16 vCPUs (AMD EPYC).", "rev-vdW-DF2 search for a saddle and its ends in our DFT code, with the learned potential PET-MAD choosing the steps (100 atoms): 594 s on 16 vCPUs (AMD EPYC).", "rev-vdW-DF2 relaxation of a slab in our DFT code (96 atoms): 55 s on 16 vCPUs (AMD EPYC).", "rev-vdW-DF2 single point on a slab in our DFT code, with a search for lower electronic states, 3 runs (96 to 100 atoms): 24 to 502 s each on 16 vCPUs (AMD EPYC, Intel Xeon).", "r²SCAN+rVV10 single point on a slab in our DFT code, with a search for lower electronic states, 2 runs (96 to 100 atoms): 126 to 202 s each on 16 vCPUs (AMD EPYC, Intel Xeon).", "optB88-vdW single point on a slab in our DFT code, with a search for lower electronic states, 2 runs (96 to 100 atoms): 24 to 54 s each on 16 vCPUs (AMD EPYC, Intel Xeon).", "RPBE single point on a slab in our DFT code, with a search for lower electronic states, 2 runs (96 to 100 atoms): 22 to 29 s each on 16 vCPUs (AMD EPYC).", "searches for saddles and their ends with a learned potential, and not DFT (100 atoms): 14 s on one shared H100.", "rev-vdW-DF2 force constants of an adsorbate by finite differences in our DFT code (100 atoms): 430 s on 16 vCPUs (Intel Xeon)."]}